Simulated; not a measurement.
{"molecule": "SiHEt2", "what": "The cross section and rate for the ionisation of diethylhydridosilicon by electrons, with its polarisability, in the gas", "formula": "C4H11Si", "ligands": {"Et": "ethyl"}, "about": "Each species is calculated as one molecule in vacuum, in its lowest form found. Molecules are chosen to fill series, and some have never been made.", "series": ["The ions of MHEt2, in the gas", "The ions of SiEt2X, in the gas", "The ions of SiHX2, in the gas", "The ions of SiHₙEt2, in the gas", "The ions of SiH₃₋ₙEtₙ, in the gas", "The ions of SiHEtₙ, in the gas"], "method": {"structure": "The lowest form found of the neutral, a doublet, from starts that the learned potential OrbMol-v2 proposed. It was relaxed in ωB97X-D3(BJ), in PySCF.", "cross_section": "The binary-encounter-Bethe (BEB) model of Kim and Rudd (Phys. Rev. A 50, 3954), a formula with no fitted constant, on the binding and kinetic energies of Hartree–Fock orbitals from PySCF 2.15.1. Those are in def2-TZVP. The level with the largest share (96%) of the orbital that ωB97X-D3(BJ)'s ion lacks is moved to ωB97M-V's vertical ionisation energy, as is any that lies above that, and the others keep Hartree–Fock's energies, which are often too deep. The rates depend strongly on those levels, so they're rougher than the peak. It's the total over all the ions that a collision gives, but leaves out excitation followed by autoionisation. Orbitals of like energies are listed together. Atoms beyond Ne have that basis uncontracted, and SBKJC core potentials, after Huo and Kim (Chem. Phys. Lett. 319, 576). Ionisation from those cores is left out.", "on_G₀W₀'s_levels": "The same sum, on ωB97X-D3(BJ)'s orbitals in that basis, with their binding energies from PySCF's G₀W₀ (density-fitted, by analytic continuation), and with no level moved. Each estimates a band of the photoelectron spectrum, without spin–orbit coupling, though beyond about 20 eV a real band often breaks up into satellites. Levels that DFT puts deeper than 40 eV only keep DFT's energies, and are marked so. A level's make-up is Löwdin's, in the free atoms' orbitals. Each spin has levels of its own, which only roughly stand for the ion's multiplets.", "dipole_and_polarisability": "ωB97M-V without its VV10 term, in PySCF, with all electrons in x2c-TZVPPall and diffuse functions. The polarisability is the electronic part alone, from the dipole in small static fields."}, "checks_against_measurements": ["On 13 measured peak cross sections of main-group molecules (etchants, CO2 and halides of Si, Ga, Ge and Sn), BEB on Hartree–Fock's levels is off by a mean of 1.54 Å² (20.6%), and it misses the limits that were set beforehand (20% in values, 50% in their differences, and 85% of those with the right sign). Its mean signed error is -9.8%, and its largest is 3.71 Å². Its differences between related molecules are 38% off, and 10 of the 11 that are clearly not zero have the right sign. On those 13, BEB on G₀W₀'s levels is off by 22.7%, and misses the limits too. On 7 more (alcohols, oxides of nitrogen and C2H2), which are too few to judge, the two are off by 12.5% and 20.6%, or 16.1% and 19.5% with a rough value for SiMe4.", "The rates, and the cross sections away from the peak, aren't checked.", "On 240 measured photoelectron bands up to 20 eV, of 50 small closed-shell molecules with no metal (matched in order), G₀W₀ is off by a mean of 0.24 eV (1.6%) and at most 1.0 eV, which passes the limit of 3% that was set beforehand. On 58 measured first bands of closed shells, many with heavy atoms, G₀W₀ is off by a mean of 0.15 eV (1.3%) and at most 0.5 eV, which passes the limit of 3% that was set beforehand. Radicals' aren't checked.", "On 16 measured polarisabilities (of hydrides, halides, three metallocenes and OsO4), ωB97M-V is off by a mean of 0.31 Å³ (3.6%), which passes the limit of 6% that was set beforehand, as do its trends. It had no case like this one, so this counts as unchecked."], "vertical_ionisation_energy_eV": {"ωB97M-V": 7.34, "PBE0-D3(BJ)": 7.51, "r²SCAN-D4": 7.56, "B2GP-PLYP-D3(BJ)": 7.43, "CCSD(T)": 7.5}, "Hartree–Fock_orbitals_[binding_eV,kinetic_eV,electrons]": [[8.4, 17.0, 1, "moved to the ionisation energy"], [11.1, 29.0, 2], [11.7, 23.4, 1], [11.9, 23.0, 1], [13.4, 27.5, 4], [13.9, 30.5, 3], [14.1, 30.6, 1], [15.1, 24.1, 2], [15.5, 26.0, 2], [16.3, 23.7, 2], [16.7, 22.3, 2], [17.3, 18.6, 1], [18.1, 17.4, 1], [22.8, 32.5, 3], [23.1, 30.9, 1], [27.6, 34.0, 3], [28.0, 32.3, 1], [305.2, 435.9, 8]], "BEB_cross_section_Å²": {"8 eV": 0.132, "10 eV": 0.534, "12 eV": 0.979, "15 eV": 2.34, "20 eV": 5.73, "30 eV": 10.6, "50 eV": 14.4, "70 eV": 15.0, "100 eV": 14.3, "200 eV": 11.1, "500 eV": 6.35, "1000 eV": 3.81}, "its_peak": {"eV": 69, "Å²": 15.0}, "BEB_rate_coefficient_for_Maxwellian_electrons_m³_per_s": {"kT = 2 eV": {"value": 6.6e-16, "with_the_methods'_highest_and_lowest_ionisation_energies": [5.9e-16, 6.6e-16]}, "kT = 3 eV": {"value": 4e-15, "with_the_methods'_highest_and_lowest_ionisation_energies": [3.7e-15, 4e-15]}, "kT = 5 eV": {"value": 2.2e-14, "with_the_methods'_highest_and_lowest_ionisation_energies": [2.1e-14, 2.2e-14]}, "kT = 10 eV": {"value": 1.1e-13, "with_the_methods'_highest_and_lowest_ionisation_energies": [1.1e-13, 1.1e-13]}}, "on_G₀W₀'s_levels": {"G₀W₀_levels_[binding_eV,kinetic_eV,electrons,make-up]": [[7.8, 17.1, 1, "71% Si 3p"], [10.6, 29.6, 2, "62% C 2p"], [11.1, 23.8, 1, "39% H 1s, 36% C 2p"], [11.3, 23.6, 1, "40% H 1s, 34% C 2p"], [12.7, 28.1, 4, "52% C 2p, 45% H 1s"], [13.2, 30.9, 4, "72% C 2p, 23% H 1s"], [14.2, 24.9, 2, "52% C 2p, 32% H 1s"], [14.6, 26.7, 2, "66% C 2p, 29% H 1s"], [15.3, 24.0, 2, "64% C 2p, 29% H 1s"], [15.7, 22.6, 2, "62% C 2p, 30% H 1s"], [16.1, 18.7, 1, "50% C 2p, 23% H 1s"], [16.5, 18.3, 1, "43% C 2p, 27% Si 3s"], [20.5, 32.7, 4, "38% C 2s, 34% H 1s"], [24.2, 34.3, 4, "60% C 2s, 28% H 1s"], [279.4, 435.5, 8, "99% C 1s", "DFT's"]], "BEB_cross_section_Å²": {"8 eV": 0.0364, "10 eV": 0.387, "12 eV": 0.962, "15 eV": 2.71, "20 eV": 6.61, "30 eV": 12.0, "50 eV": 15.9, "70 eV": 16.4, "100 eV": 15.6, "200 eV": 12.0, "500 eV": 6.84, "1000 eV": 4.1}, "its_peak": {"eV": 67, "Å²": 16.4}, "BEB_rate_coefficient_for_Maxwellian_electrons_m³_per_s": {"kT = 2 eV": 6e-16, "kT = 3 eV": 4.1e-15, "kT = 5 eV": 2.5e-14, "kT = 10 eV": 1.2e-13}, "agreement": "Its first level, at 7.78 eV, is 6% above ωB97M-V's vertical ionisation energy. Its peak is 10% above that on Hartree–Fock's levels, and its rate at kT = 3 eV is 4% above theirs."}, "in_ωB97M-V": {"dipole_moment_D": 0.91, "mean_polarisability_Å³": 12.5}, "atoms_in_ωB97X-D3(BJ)_Å": "Si 0.000 0.000 0.000; H 0.725 1.303 0.150; C -2.699 -0.949 -0.232; C -1.849 0.325 -0.171; H -2.417 -1.577 -1.093; H -2.569 -1.563 0.674; H -3.773 -0.721 -0.324; H -2.155 0.950 0.688; H -2.014 0.946 -1.067; C -0.183 -0.533 2.796; C 0.370 -1.105 1.481; H 0.066 -1.176 3.656; H -1.280 -0.437 2.763; H 0.227 0.469 3.000; H 1.463 -1.239 1.549; H -0.048 -2.108 1.293", "run_times": ["ωB97X-D3(BJ) relaxations of a neutral species, with its vibrations, and its single points in four functionals and with spin–orbit coupling, and its ions at that structure, its Hartree–Fock orbitals and its dipole in small fields, in PySCF (16 atoms): 707 s on 4 vCPUs (AMD EPYC).", "ωB97X-D3(BJ) single points of a neutral and its cation, with the neutral's Hartree–Fock orbitals and G0W0 levels, in PySCF (16 atoms): 99 s on 4 vCPUs (Intel Xeon)."]}